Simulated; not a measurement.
{"formula": "LaHBr2", "space_group": "P6_3/mmc", "property": "Seebeck coefficient against doping and temperature", "of": {"carriers": "holes"}, "method": {"name": "Boltzmann equation at a constant relaxation time, on r²SCAN's bands with spin–orbit coupling and without rVV10", "program": "The DFT code and BoltzTraP2 26.3.1", "known_error": "In our only tests with gaps over 1 eV in r²SCAN, on three oxides and TiCoSb, whose gaps reach 2.2 eV, it fell short of all 14 measured coefficients, typically by a third. Our checks add no k-points between the lines that a note describes, so a value can occasionally be off by several times what they show, above all where many bands cross near an edge, as in a supercell."}, "notes": ["Each mass is that of one parabolic band with as many holes and the same conductivity or Seebeck coefficient.", "The values without an axis are for grains of all orientations side by side.", "While one sign of carrier conducts, the coefficient depends on how the relaxation time changes with energy, and not on its length. The second set of values has scattering in proportion to the density of states, which in doped crystals missed measurements by more, nearly always falling short, and sometimes had the wrong sign.", "Doping only moves the Fermi level in the static crystal's bands, which is crude at 10²¹ per cm³. Phonon drag and polarons are left out, and whether the crystal can be so doped or so heated isn't calculated.", "The remaining notes are on the crystal's structure and ground state.", "The gap of a halide in r²SCAN+rVV10 is typically 25 to 35% too narrow, by our tests."], "caution": "Some of these results are doubtful; see the notes after them.", "values": {"net_doping_per_cm3": [1e+18, 1e+19, 1e+20, 1e+21], "seebeck_coefficient_microvolt_per_K": {"300 K": [677, 479, 284, 120], "600 K": [758, 559, 362, 167], "900 K": [786, 588, 389, 189]}, "seebeck_coefficient_with_scattering_by_density_of_states_microvolt_per_K": {"300 K": [633, 435, 242, null], "600 K": [728, 530, 333, 150], "900 K": [766, 567, 369, 174]}, "seebeck_coefficient_by_axis_microvolt_per_K": {"a": {"300 K": [700, 502, 306, 130], "600 K": [774, 575, 377, 178], "900 K": [795, 597, 398, 195]}, "c": {"300 K": [null, null, null, null], "600 K": [null, null, null, null], "900 K": [null, null, null, null]}}, "conductivity_over_relaxation_time_1e18_per_ohm_m_s": {"300 K": [null, null, null, null], "600 K": [0.008, 0.08, 0.8, 8.1], "900 K": [0.0074, 0.074, 0.74, 7.2]}, "conductivity_over_relaxation_time_by_axis_1e18_per_ohm_m_s": {"a": {"300 K": [0.0074, 0.074, 0.76, 9.1], "600 K": [0.0088, 0.088, 0.89, 9.5], "900 K": [0.0087, 0.087, 0.87, 8.7]}, "c": {"300 K": [null, null, null, null], "600 K": [null, null, null, null], "900 K": [null, null, null, null]}}, "fermi_level_below_the_valence_band_top_eV": {"300 K": [-0.14, -0.08, -0.02, 0.08], "600 K": [-0.33, -0.21, -0.09, 0.06], "900 K": [-0.54, -0.36, -0.18, 0.02]}, "conductivity_mass_in_electron_masses": {"300 K": [null, null, null, null], "600 K": [3.5, 3.5, 3.5, 3.5], "900 K": [3.8, 3.8, 3.8, 3.9]}, "seebeck_mass_in_electron_masses": {"300 K": [4.1, 4.1, 4.2, 4.5], "600 K": [3.9, 3.9, 3.8, 3.6], "900 K": [3.2, 3.2, 3.2, 2.9]}, "highest_power_factor_over_relaxation_time_1e10_W_per_m_K2_s": {"300 K": null, "600 K": 22, "900 K": 26}, "doping_at_that_power_factor_per_cm3": {"300 K": null, "600 K": 1e+21, "900 K": 1e+21}, "seebeck_coefficient_at_that_power_factor_microvolt_per_K": {"300 K": null, "600 K": 170, "900 K": 189}, "gap_of_these_bands_eV": 4.19}, "structure": {"cell": {"a": 4.096, "c": 13.96}, "sites": [["La", "2b", 0, 0, 0.25], ["H", "2c", "1/3", "2/3", 0.25], ["Br", "4f", "1/3", "2/3", 0.6103]], "relaxed_in": "r²SCAN+rVV10", "starting_structure": "a calculated one from the Materials Project"}, "ground_state": {"method": "r²SCAN+rVV10", "program": "dft", "energy_above_hull_meV_per_atom": 0, "magnetic_order": "none"}, "notes_on_the_results": {"notes": ["The bands have a gap of 4.19 eV, against a gap of 4.21 eV without spin–orbit coupling. r²SCAN puts empty f bands too low and filled ones too high, so these results would be unreliable if the narrow f bands of La lay near a band edge, which this calculation doesn't tell.", "The sums count the calculated bands' states within 1.2 eV of the band edges, with BoltzTraP2's limit on the Fermi function's argument (fd._FD_XMAX) set to 60. For the second set, our script finds the mean squared velocity at each energy in bins of 0.005 meV, on up to eight randomly shifted k-meshes.", "BoltzTraP2 interpolated the bands from 84 k-points that symmetry leaves distinct, and misses further points near the edges by about 3 meV. The crystal's lattice planes lie up to 14.0 Å apart, so each k-point near a band edge was put on a line of 12 across the zone, at right angles to those planes. As a check, the sums were repeated with lines of half as many, and with a Fourier series that is smoother from one line to the next, each time with other random shifts. That changes the given tables of Seebeck coefficients and conductivities by 5% or less, with a coefficient's size taken as at least 86 μV/K and at most 500. Any that it changes by over 5%, or doesn't give, is null, as is an axis's coefficient wherever its conductivity is. So is any mass or power factor that rests on one, or itself changes by over 10%, or whose best doping isn't settled.", "The highest power factor is sought among the dopings of 10¹⁷ to 10²¹ per cm³ that give the coefficient the carriers' own sign, and leave the Fermi level within 0.5 eV of the gap. At 900 K it is still rising at one of those limits."]}, "run_times": {"this_property": ["r²SCAN single point, 2 runs (8 atoms): 8 s (72 k-points) and 9 s (243 k-points) on 4 vCPUs (AMD EPYC).", "r²SCAN single point with band energies, 2 runs (8 atoms, 72 k-points): 7 s (bands at 3 k-points) and 11 s (bands at 46 k-points) on 4 vCPUs (AMD EPYC).", "r²SCAN+SOC single point with band energies, 2 runs (8 atoms, 72 k-points): 6 s (bands at 32 k-points) and 7 s (bands at 24 k-points) on 16 vCPUs (AMD EPYC).", "r²SCAN+SOC single point with band energies (8 atoms, 72 k-points, bands at 66 k-points): 31 s on 4 vCPUs (Intel Xeon).", "BoltzTraP2, band interpolation and Boltzmann transport, 3 runs (8 atoms, 18 bands): from 21 s (48 irreducible k-points) to 36 s (84 irreducible k-points) on 4 vCPUs (AMD EPYC), summing to 89 s.", "Together these used 14 vCPU-minutes."]}}